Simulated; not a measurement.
{"formula": "TmPdZn", "space_group": "Pnma", "property": "Bader charges", "method": {"name": "r²SCAN, with Bader's analysis of the density", "program": "our DFT code", "known_error": "In our tests on ten compounds of lanthanides with 4f in the core, our DFT code's charge on the lanthanide was 0.03 to 0.08 e higher than VASP's, and no other element's differed by more."}, "notes": ["A Bader charge is not an oxidation state: in a salt it's usually smaller, and in an alloy it also counts how the atoms share the space.", "Our own script averages the atoms' charges, and gives any maximum of the density on a bond between two like atoms of a non-metal or metalloid to those atoms.", "Electrons between the atoms, as in an electride, count as an atom's unless the density has a maximum there.", "The remaining notes are on the crystal's structure and ground state.", "Tm is calculated as trivalent, with its 4f electrons held in the core, so their moment and levels are left out. Its PAW file is pslibrary's, regenerated with an added f projector that was set by agreement with VASP."], "values": {"mean_charges_e": {"Tm": 1.6, "Pd": -1.43, "Zn": -0.17}, "mean_basin_volumes_Å3": {"Tm": 15.6, "Pd": 23.8, "Zn": 16.4}}, "structure": {"cell": {"a": 6.929, "b": 3.966, "c": 8.13}, "sites": [["Tm", "4c", 0.0548, 0.25, 0.1891], ["Pd", "4c", 0.2422, 0.25, 0.8786], ["Zn", "4c", 0.1275, 0.25, 0.564]], "relaxed_in": "r²SCAN", "starting_structure": "a calculated one from the Materials Project"}, "ground_state": {"method": "r²SCAN", "program": "our DFT code", "energy_above_hull_meV_per_atom": 0, "magnetic_order_without_4f_moments": "none"}, "notes_on_the_results": {"notes": ["The remaining notes are on the crystal's structure and ground state.", "An estimate puts this formula's other structure higher. It rests on a stored DFT result in VASP's r²SCAN, shifted by a fit to the scale of our DFT code's r²SCAN. Only the shift depends on a structure that a learned potential relaxed."]}, "run_times": {"this_property": ["Our DFT code, r²SCAN single point with Bader charges (12 atoms, 396 k-points): 49 s on 4 vCPUs (AMD EPYC)."]}}